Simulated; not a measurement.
{"subject": "Segregation of Cl in place of Si to the coincidence interface of Si-terminated CoSi2(111) with N-terminated wurtzite AlN(000-1)", "series": ["Guests in place of Si at the coincidence interface of Si-terminated CoSi2(111) with N-terminated wurtzite AlN(000-1), in which the guest changes", "Cl in place of Si at the interfaces of CoSi2 (fluorite), in which the other material or the faces that meet changes"], "method": "Plane-wave PAW r²SCAN, at a cutoff of 510 eV, with no spin–orbit coupling, zero-point energy or entropy. The periodic cell has 212 sites and one guest for every 1.10 nm² of the interface, 11.3 Å from its images. Its size is fixed, and its second interface, whose atoms are held, is 12.4 Å away across the CoSi2. The learned potential PET-MAD proposed forms at the interface from 94 starts. r²SCAN relaxed 7 of those forms, mostly the likeliest to be lowest. The perfect crystal, in a cell of 96 sites, was searched likewise. Throughout, the perfect crystal included, the guest replaces one Si atom. It may prefer another sort of site, which isn't compared here. A guest beside a vacancy wasn't tried, and a large one may lie lower there. Nor was it tried on the sites of the AlN or inside that, where it may lie lower. Relaxations ran to 0.015 eV/Å, looser than the program's default, on 4 k-points with a Gaussian smearing of 0.25 eV. Each energy is a single point on 25 k-points, at a smearing of 0.15 eV, with a search for lower electronic states, extrapolated to no smearing. In those the program solves a few k-points and interpolates to the rest, which isn't its default, and the search's trials take a coarser mesh. The other cells' meshes are about as dense. The other methods are such single points on r²SCAN's lowest structures, scaled to their own volume of CoSi2: PBEsol (480 eV, lengths × 0.9993) and RPBE (480 eV, lengths × 1.0144). Neighbours are an element's atoms up to 1.25 times as far as its nearest. A segregation energy is a form's energy less that of the guest's lowest form in the perfect crystal, so a negative one means that the interface binds it. The perfect crystal's lowest form was also relaxed in r²SCAN in a cell of 324 sites. That changes its lowest energy by -0.10 eV in r²SCAN, and the segregation energies count from there. PBEsol and RPBE take r²SCAN's change. Whether the guest would dissolve or precipitate isn't tested.", "known_errors": "In our tests on 6 cases at interfaces, twice the area moved the lowest segregation energy by 0.04 eV on average (8% of the mean size, and at most 0.11 eV), and the change in the work of separation by 0.07 eV on average (8% of the mean size, and at most 0.18 eV). Harder searches on other potentials found a form over 0.05 eV lower, in the bulk or at the interface, in none of 20 random cases, and on the faces in 4 of 20. None of those tests had a compound wire or SiO2. ", "lab_check": "Too few measurements could be compared to pass or fail our segregation energies at interfaces. Against the only one, a loosely measured enthalpy at Al's interface with Al₂O₃, r²SCAN bound the guest too weakly, by 57% of the measured size.", "clean_interface": {"method": "r²SCAN", "surface_cells_of_wire_and_partner": [9, 13], "angle_between_their_shortest_lattice_vectors_deg": 13.9, "wire_strain_percent": 0, "partner_principal_strains_percent": [0.7, 0.7], "wire_thickness_A": 12.4, "partner_thickness_A": 10.2, "wire_atoms_in_a_full_layer": 27, "wire_atoms_added_at_the_interface": 0, "wires_outer_layers": [{"atoms": 27, "spacing_from_the_partners_first_layer_A": 2.49}], "pairs_across_the_interface": {"Co-Al": {"shortest_A": 2.85, "within_2.96_A": {"pairs_per_nm2": 0.9, "mean_A": 2.85}}, "Co-N": {"shortest_A": 2.1, "within_2.36_A": {"pairs_per_nm2": 2.7, "mean_A": 2.16}}, "Si-Al": {"shortest_A": 2.71, "within_2.78_A": {"pairs_per_nm2": 5.4, "mean_A": 2.74}}, "Si-N": {"shortest_A": 1.81, "within_2.18_A": {"pairs_per_nm2": 9.1, "mean_A": 1.85}}}, "a_layer_of_the_wire": "It has 3 planes, over which its values are means. The outermost plane is 1.77 Å from the partner's first layer.", "work_of_separation_J_m2": 3.28, "work_of_adhesion_against_a_perfect_face_J_m2": 3.28, "work_of_parting_one_layer_within_the_wire_J_m2": 2.78, "found_by": "learned potentials' searches over translations and the number of the wire's formula units, with the lowest forms relaxed in r²SCAN. The orientation and termination were chosen, and the interface was kept sharp."}, "doubts": ["Some of these results are doubtful; see the notes after them."], "in_the_perfect_crystal": [{"form": "in place of Si", "r²SCAN": {"site_without_the_guest": {"neighbours": "4 Co at a mean 2.30 Å and 6 Si at a mean 2.66 Å", "Voronoi_volume_A3": 13.5}, "guest_to_neighbours_A": {"Co": [2.25, 2.26, 2.26, 2.26], "Si": [2.79, 2.79, 2.79, 2.8, 2.8, 2.8]}, "guest_Voronoi_volume_A3": 14.3, "largest_move_of_the_host_A": 0.14, "guest_Bader_charge_e": -0.56}}], "at_the_interface": [{"form": "in place of Si, 1.5 Å from the plane", "such_places_per_nm2": 0.91, "r²SCAN": {"site_without_the_guest": {"neighbours": "4 Co at a mean 2.35 Å and 4 Si at a mean 2.58 Å", "Voronoi_volume_A3": 13.3}, "guest_off_that_site_A": 0.9, "guest_to_neighbours_A": {"Si": [2.22], "Co": [2.22, 2.26], "Al": [2.94], "N": [2.99, 3.09, 3.09]}, "guest_Voronoi_volume_A3": 16.2, "largest_move_of_the_host_A": 0.78, "guest_Bader_charge_e": -0.76, "segregation_energy_eV": -1.9}}, {"form": "in place of Si, 1.2 Å from the plane", "such_places_per_nm2": 0.91, "r²SCAN": {"site_without_the_guest": {"neighbours": "1 N at a mean 1.84 Å, 3 Co at a mean 2.33 Å and 2 Si at a mean 2.42 Å", "Voronoi_volume_A3": 12.0}, "guest_off_that_site_A": 1.41, "guest_to_neighbours_A": {"Co": [2.17], "Si": [2.25, 2.35], "Al": [2.69], "N": [2.74, 2.96, 3.05]}, "guest_Voronoi_volume_A3": 16.7, "largest_move_of_the_host_A": 1.01, "guest_Bader_charge_e": -0.83, "segregation_energy_eV": -1.82}}, {"form": "in place of Si, 1.0 Å from the plane", "such_places_per_nm2": 0.91, "r²SCAN": {"site_without_the_guest": {"neighbours": "1 N at a mean 1.88 Å, 3 Co at a mean 2.43 Å and 2 Si at a mean 2.51 Å", "Voronoi_volume_A3": 13.2}, "guest_off_that_site_A": 0.48, "guest_to_neighbours_A": {"Co": [2.2, 2.33], "Si": [2.44, 2.56, 3.01], "N": [2.81, 3.02, 3.32], "Al": [2.82]}, "guest_Voronoi_volume_A3": 15.6, "largest_move_of_the_host_A": 0.6, "guest_Bader_charge_e": -0.63, "segregation_energy_eV": -1.23}}, {"form": "in place of Si, 3.5 Å from the plane (the roomiest site)", "such_places_per_nm2": 0.91, "r²SCAN": {"site_without_the_guest": {"neighbours": "4 Co at a mean 2.38 Å and 5 Si at a mean 2.75 Å", "Voronoi_volume_A3": 15.5}, "guest_to_neighbours_A": {"Co": [2.21, 2.25, 2.34], "Si": [2.8, 2.81, 2.92, 2.97, 2.99, 3.44]}, "guest_Voronoi_volume_A3": 17.0, "largest_move_of_the_host_A": 0.31, "guest_Bader_charge_e": -0.54, "segregation_energy_eV": -1.22}}, {"form": "in place of Si, 1.4 Å from the plane", "such_places_per_nm2": 0.91, "r²SCAN": {"site_without_the_guest": {"neighbours": "1 N at a mean 1.88 Å, 3 Co at a mean 2.41 Å and 3 Si at a mean 2.54 Å", "Voronoi_volume_A3": 12.7}, "guest_off_that_site_A": 0.74, "guest_to_neighbours_A": {"Co": [2.25, 2.32, 2.32], "Si": [2.27, 2.79, 2.82], "N": [2.99, 3.11, 3.2], "Al": [3.02]}, "guest_Voronoi_volume_A3": 15.0, "largest_move_of_the_host_A": 0.41, "guest_Bader_charge_e": -0.71, "segregation_energy_eV": -1.17}}, {"form": "in place of Si, 1.4 Å from the plane", "such_places_per_nm2": 0.91, "r²SCAN": {"site_without_the_guest": {"neighbours": "1 N at a mean 1.82 Å, 3 Co at a mean 2.34 Å and 3 Si at a mean 2.63 Å", "Voronoi_volume_A3": 12.4}, "guest_off_that_site_A": 1.01, "guest_to_neighbours_A": {"Co": [2.24, 2.24, 2.31], "Si": [2.53, 2.62, 2.77, 3.15], "N": [2.79, 2.88, 3.09]}, "guest_Voronoi_volume_A3": 14.4, "largest_move_of_the_host_A": 0.87, "guest_Bader_charge_e": -0.63, "segregation_energy_eV": -0.99}}, {"form": "in place of Si, 1.2 Å from the plane (the tightest site)", "such_places_per_nm2": 0.91, "r²SCAN": {"site_without_the_guest": {"neighbours": "1 N at a mean 1.81 Å, 3 Co at a mean 2.27 Å and 3 Si at a mean 2.49 Å", "Voronoi_volume_A3": 11.2}, "guest_off_that_site_A": 0.79, "guest_to_neighbours_A": {"Co": [2.27, 2.3, 2.31], "Si": [2.32], "N": [2.84, 3.21, 3.26]}, "guest_Voronoi_volume_A3": 15.5, "largest_move_of_the_host_A": 0.74, "guest_Bader_charge_e": -0.73, "segregation_energy_eV": -0.08}}], "lowest_form": {"segregation_energy_eV": {"r²SCAN": -1.9, "PBEsol": -1.24, "RPBE": -1.69}, "agreement": "The methods agree on the sign. In r²SCAN, PBEsol and RPBE the interface binds the guest. They span 0.66 eV, or 35% of the largest."}, "cohesion": {"method": "The cell is parted between its two materials by 13 Å of vacuum, with a dipole correction, and relaxed. The change in the work of separation is the guest's energy on the faces less that in its lowest form at the interface (Rice and Wang's measure), so a positive one strengthens it and a negative one embrittles it. This is ideal brittle parting, with no plasticity, and it matters only as far as the guest gathers there. r²SCAN relaxed 2 of the potential's forms on the faces. The two materials stay joined at the cell's second interface.", "lab_check": "This sort missed its lab check, of the sign of a guest's effect on adhesion. With the guest in the lowest form that counted on either face, r²SCAN (in some cases r²SCAN+rVV10) had the right sign in 12 of 13 cases where it lowers a measured adhesion, and in 6 of 11 where it raises one (3 of 11 before we found values on oxides' faces unsound, and stopped counting them). With the guest kept on the wire's face those were 9 of 13 and 9 of 11. Most of the measurements are loose, and a bare face can be far more reactive than a real one.", "doubts": ["Some of these results are doubtful; see the notes after them."], "with_the_guest_on_the_face_of_the_wire": {"form": "in place of Si, 0.7 Å beyond the outermost plane of the face of CoSi2", "r²SCAN": {"site_without_the_guest": {"neighbours": "3 Co at a mean 2.27 Å and 3 Si at a mean 2.61 Å"}, "guest_off_that_site_A": 0.71, "guest_to_neighbours_A": {"Co": [2.41, 2.41, 2.41], "Si": [3.18, 3.18, 3.18, 3.86, 3.86, 3.86, 3.86, 3.87, 3.87]}, "largest_move_of_the_host_A": 0.17, "guest_Bader_charge_e": -0.53, "change_in_work_function_eV": -0.12, "segregation_energy_eV": -3.56}, "change_in_work_of_separation_eV_per_guest": {"r²SCAN": -1.66, "PBEsol": -1.85, "RPBE": -1.58}, "at_this_coverage": {"r²SCAN": {"J_m2": -0.24, "percent_of_the_clean_work": -7.4}}, "agreement": "The methods agree on the sign. In r²SCAN, PBEsol and RPBE it lowers the work of this parting, which may not be the easiest. They span 0.27 eV, or 15% of the largest."}, "with_the_guest_on_the_face_of_the_other_material": "No form there counted, so there's no value, though that parting may be the easier one.", "notes_on_the_results": {"doubts": ["In r²SCAN, PBEsol and RPBE, on the faces, the cell without the guest is magnetic, and the guest can change its moments.", "The clean CoSi2 parts more easily within itself, so this isn't where the joint would break, and its own atoms may also gain by staying on the other face."]}}, "structure": {"about": "The lowest form at the interface, relaxed in r²SCAN, in Å, from the guest outwards. The interface is normal to z.", "cell": [[11.276, 0.0, 0.0], [-5.638, 9.765, 0.0], [-1.147, 0.171, 22.609]], "atoms": "Cl 0.00 0.00 0.00; Si -0.55 2.10 0.46; Co 2.08 -0.59 0.49; Co -1.60 -1.53 0.47; Si 0.52 -2.72 0.78; Si -0.98 -0.60 -2.69; Al -0.15 0.20 2.93; N 1.60 -0.27 2.51; Si -2.89 -0.06 -0.81; N -0.61 1.99 2.28; N -1.50 -0.99 2.52; Si 2.53 2.01 0.60; Co 0.86 0.53 -3.23; Co -2.54 2.25 -0.56; Si -1.11 -3.11 -0.99; Si 2.65 -0.45 -2.22; Si 2.30 -2.50 -0.83; Co 1.11 3.29 -0.51; Si 0.82 2.71 -2.67; N 0.71 -3.16 2.49; Si -0.99 3.81 -1.23; Al 2.06 -1.95 3.03; Al -1.12 -2.74 2.98; Co -2.83 0.54 -3.06; Si -3.85 -1.76 0.73; Si 4.23 0.34 0.77; N 2.48 2.62 2.36; Al 2.83 0.94 3.12; Co -1.08 -2.72 -3.24; Al 0.73 3.21 2.87; Al -3.17 -0.44 3.01; Si 0.90 -1.61 -3.99; Al -2.38 2.50 2.82; Si -0.99 1.61 -4.05; Si -4.27 1.29 0.52; Si 4.01 -2.00 0.67; Co 0.99 -4.41 -0.56; N -3.80 1.28 2.31; Si 0.78 -3.74 -2.68; Si -2.80 2.76 -2.76; N -0.15 0.25 4.85; Co 2.74 -2.68 -3.05; Co -3.16 -3.81 0.00; Si 2.77 1.63 -3.91; Si 3.27 3.82 -0.81; N 3.84 -2.43 2.44; Si -2.82 4.33 0.43; N 4.56 0.49 2.55; Si -2.91 -1.61 -4.06; Co -1.00 3.83 -3.48; N -2.36 -4.04 2.45; N -4.41 -1.75 2.45; Si -3.01 -3.75 -2.41; Si -4.75 -0.55 -2.52; Co 4.61 0.53 -2.94; Si 0.87 0.57 -5.50; N -2.80 4.29 2.28; Si -4.51 3.15 -1.10; Co 2.75 3.85 -3.07; Co 4.13 -3.84 -0.55; N 2.03 -2.02 4.91; Al -1.46 -1.00 5.42; Al 1.56 -0.27 5.49; N -1.03 -2.77 4.89; Al -0.60 1.99 5.40; N 0.71 3.23 4.78; N 2.87 0.98 4.97; N -2.34 2.49 4.75; N -3.22 -0.47 4.89; Co 5.92 -0.57 -0.37; Al 5.14 -1.22 3.06; Si -2.89 0.56 -5.48; Si -1.03 -2.68 -5.54; Si 4.58 -1.56 -3.95; Al 0.70 -3.26 5.45; Si -4.77 1.62 -3.94; Si -1.06 -4.87 -4.06; Al -5.47 1.82 2.99; Co 0.87 -1.60 -6.26; Co -1.01 1.64 -6.29; Al 2.43 2.74 5.47; Si 4.65 -3.82 -2.75; Al 4.18 -4.24 2.89; Si 2.74 -2.66 -5.47; Al -3.64 1.27 5.44; Co -6.34 2.05 -0.40; Si 6.18 -2.77 -1.04; Si 2.73 -4.81 -4.07; Co -4.76 3.87 -3.21; Si -0.99 3.86 -5.70; Co 2.76 1.66 -6.20; Si 4.61 0.58 -5.36; Al 3.75 -2.53 5.46; Al -2.33 -4.03 5.41; Si -1.00 -0.51 -7.07; N 5.06 -1.26 4.92; Co -2.90 -1.58 -6.37; Si -5.97 3.95 0.61; Al 4.61 0.49 5.49; Si 2.74 3.83 -5.49; Al -4.51 4.83 2.95; Al -4.48 -1.76 5.45; N -5.85 3.63 2.37; Al -2.76 4.24 5.40; N -5.39 1.77 4.87; N -1.47 -1.01 7.33; N 1.57 -0.28 7.38; Si 2.74 -0.49 -7.03; N -0.59 1.98 7.31; Si -6.62 2.73 -2.56; Si 0.88 2.74 -7.05; Si 6.00 -4.68 0.53; N 4.17 -4.28 4.79; Co 6.51 -2.69 -3.28; Co 4.61 -1.56 -6.24; N 5.91 -4.76 2.34; Al -0.16 0.22 7.95; Co -4.79 1.65 -6.20; Si -2.91 2.75 -6.98; Si 0.86 -3.75 -7.08; Co -1.04 -4.84 -6.36; N 0.71 -3.27 7.35; N -4.50 4.75 4.84; N 2.45 2.73 7.36; Si -4.79 3.86 -5.54; N -3.64 1.24 7.33; Co 2.73 -4.80 -6.31; Al -1.04 -2.76 7.90; Al 2.01 -2.03 7.96; Al 2.87 0.97 7.96; Si -4.79 -0.48 -7.05; Si -2.88 -3.73 -7.12; Al -3.21 -0.53 7.90; Al 0.71 3.22 7.91; Al -2.32 2.47 7.90; Al 7.25 -3.53 2.97; N 3.74 -2.55 7.35; N -2.32 -4.03 7.29; Si 0.88 -1.56 -8.51; N 4.61 0.47 7.37; Al -5.82 3.52 5.45; Si -1.02 1.66 -8.51; N -4.50 -1.78 7.32; N -2.75 4.22 7.30; Si 6.50 -2.66 -5.56; Si 2.71 1.67 -8.47; Al -7.61 4.02 2.96; Si 6.56 -4.85 -4.10; Si -2.88 -1.56 -8.62; Si 4.62 -3.71 -7.08; Al 5.90 -4.79 5.39; N 7.19 -3.52 4.87; Al 5.04 -1.30 7.92; Co -0.95 -0.51 -9.45; Al -5.38 1.73 7.92; Si 4.62 -1.52 -8.50; Co 2.74 -0.47 -9.41; N -7.55 3.97 4.86; Co 0.85 2.77 -9.39; N -0.16 0.21 9.86; Si -4.80 1.71 -8.48; Al 4.20 -4.31 7.90; Si 0.89 0.62 -9.88; Si -1.04 -4.82 -8.64; N -5.80 3.50 7.34; Si -6.66 2.74 -7.03; Co -2.90 2.78 -9.24; Co 0.88 -3.72 -9.42; Si 2.75 -4.79 -8.55; N -1.05 -2.76 9.80; Al -4.48 4.74 7.91; N 2.02 -2.06 9.86; Si -2.88 0.63 -9.85; N 2.89 0.96 9.87; N -3.25 -0.57 9.79; N 0.75 3.20 9.80; Co 6.55 -4.82 -6.40; N -2.32 2.43 9.79; Si -0.98 -2.64 -9.96; N 5.91 -4.81 7.27; Co -4.78 -0.45 -9.40; Si 2.73 -2.61 -9.88; Al -1.52 -0.99 10.47; Si -1.05 3.88 -9.84; Al -0.57 2.01 10.45; Al 1.58 -0.30 10.58; Si 4.60 0.60 -9.86; Co -2.90 -3.72 -9.84; Al 0.65 -3.31 10.44; Si 2.72 3.82 -9.94; Al -3.65 1.20 10.36; N 5.03 -1.34 9.82; Al 2.52 2.74 10.47; Co 4.62 -3.64 -9.44; Al 7.21 -3.55 7.81; N -5.39 1.72 9.81; Al -2.38 -3.99 10.38; Al 3.74 -2.64 10.47; Al 4.66 0.41 10.45; Al -4.51 -1.88 10.37; Al -2.73 4.19 10.36; N 4.24 -4.35 9.79; Si -4.78 3.84 -9.84; Al -7.54 4.00 7.91; N -4.46 4.73 9.80; Si 6.50 -4.78 -8.65; Co -6.73 2.74 -9.38; Si 6.48 -2.59 -9.96; Al -5.78 3.49 10.36; N 7.21 -3.56 9.66; Al 6.00 -4.79 10.39; N -7.52 4.03 9.80"}, "notes_on_the_results": {"doubts": ["In r²SCAN, at the interface, the final single point has forces of up to 0.33 eV/Å, so the form may lie somewhat lower."]}, "run_times": ["relaxations with the learned potential PET-MAD, which propose the guest's sites, 3 runs (96 to 212 atoms): 51 to 1,446 s each on 16 vCPUs (AMD EPYC).", "r²SCAN relaxation, 16 runs (96 to 212 atoms): 60 to 1,098 s each on 8 vCPUs (AMD EPYC, Intel Xeon).", "r²SCAN single point, with a search for lower electronic states, in the DFT code, 4 runs (96 atoms): 323 to 506 s each on 8 vCPUs (AMD EPYC).", "PBEsol stresses of the perfect crystal, for its lattice, in the DFT code (3 atoms): 6 s on 16 vCPUs (AMD EPYC).", "PBEsol single point, with a search for lower electronic states, in the DFT code, 2 runs (96 atoms): 275 to 388 s each on 8 vCPUs (AMD EPYC, Intel Xeon).", "RPBE stresses of the perfect crystal, for its lattice, in the DFT code (3 atoms): 6 s on 16 vCPUs (AMD EPYC).", "RPBE single point, with a search for lower electronic states, in the DFT code, 2 runs (96 atoms): 225 to 285 s each on 8 vCPUs (AMD EPYC, Intel Xeon).", "r²SCAN single point, with a search for lower electronic states, in the DFT code, 3 runs (212 atoms): 1,184 to 1,785 s each on 16 vCPUs (AMD EPYC, Intel Xeon).", "r²SCAN single point, with a search for lower electronic states, in the DFT code, in which at least one calculation stopped for want of memory, 5 runs (212 atoms): 1,938 to 2,986 s each on 16 vCPUs (AMD EPYC, Intel Xeon).", "r²SCAN single point, with a search for lower electronic states, in the DFT code, 9 runs (212 to 324 atoms): 69 to 167 s each on one H100.", "PBEsol single point, with a search for lower electronic states, in the DFT code, 3 runs (212 atoms): 50 to 95 s each on one H100.", "PBEsol single point, with a search for lower electronic states, in the DFT code (212 atoms): 445 s on 16 vCPUs (AMD EPYC).", "RPBE single point, with a search for lower electronic states, in the DFT code, 3 runs (212 atoms): 47 to 81 s each on one H100.", "RPBE single point, with a search for lower electronic states, in the DFT code, 2 runs (212 atoms): 35 to 84 s each on one H200.", "r²SCAN relaxation (212 atoms): 1,210 s on 16 vCPUs (AMD EPYC).", "r²SCAN relaxation, 4 runs (212 to 324 atoms): 14 to 46 s each on one H100.", "r²SCAN single point, with a search for lower electronic states, in the DFT code (212 atoms): 40 s on one H200.", "PBEsol single point, with a search for lower electronic states, in the DFT code (212 atoms): 91 s on one H200."]}